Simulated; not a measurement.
{"formula": "K2TeCl6", "space_group": "Fm-3m", "property": "surface energy and band edges", "of": {"face": "(2 1 1)", "terminations": ["half a plane of Cl, with KTeCl (out of K2TeCl2) at 1.03 Å and 4 Cl at 2.06 Å beneath it as cut", "KCl (out of K2TeCl2), with half a plane of Cl at 1.02 Å and K2TeCl2 at 2.06 Å beneath it as cut"]}, "method": {"name": "r²SCAN+rVV10 on a slab, with HSE06 for the band edges that are marked so", "program": "dft", "known_error": "In our tests on ten faces, ionisation energies were on average 0.4 eV off in HSE06 and 0.8 in r²SCAN, and up to 1.1 and 1.7 too low (MgO), and seven faces' affinities 0.3 and 0.4 eV off on average, and up to 0.9 and 1.2; the surface energy is untested."}, "notes": ["The band edges are the crystal's own, and leave out the face's states in the gap, which either side may hold.", "The cut isn't flat, but goes round some atoms.", "The cut breaks 16.2 K–Cl (3.55 Å) and 0.8 Te–Cl (2.54 Å) bonds per nm², for the two new faces together.", "The slab's two sides differ, so its energy and stress are their means, and any pair of numbers is in the order of the terminations.", "The slab is bare and stoichiometric. A learned potential (PET-OMat) chose its cut and starting positions, from which r²SCAN+rVV10 relaxed it, with its middle held. A reconstruction may have been missed.", "The values leave out spin–orbit coupling.", "The remaining notes are on the crystal's structure and ground state.", "A real form can lie above another if it is made at high pressure or temperature. DFT can also misrank two forms, as r²SCAN puts rutile above anatase, and hcp Co above bcc.", "The gap of a halide in r²SCAN+rVV10 is typically 25 to 35% too narrow, by our tests."], "caution": "Some of these results are doubtful; see the notes after them.", "values": {"mean_surface_energy_J_per_m2": null, "ionisation_energy_eV": [6.28, 6.29], "electron_affinity_eV": [3.69, 3.69], "ionisation_energy_hse06_eV": [6.59, 6.62], "electron_affinity_hse06_eV": [3.48, 3.51], "empty_surface_states_below_conduction_bottom_eV": 0.42, "mean_tensile_surface_stress_averaged_over_directions_N_per_m": 0.1, "outer_atoms_move_out_from_slab_middle_A": [{"Cl": -0.49}, {"Cl": -0.18, "K": -0.74}]}, "structure": {"cell": {"a": 10.033}, "sites": [["K", "8c", 0.25, 0.25, 0.25], ["Te", "4a", 0, 0, 0], ["Cl", "24e", 0.2528, 0, 0]], "relaxed_in": "r²SCAN+rVV10", "starting_structure": "a calculated one from the Materials Project", "slab": {"atoms": 72, "thickness_A": 16.4, "surface_cell": {"a": 7.09, "b": 17.38, "gamma": 90.0}}}, "ground_state": {"method": "r²SCAN+rVV10", "program": "dft", "energy_above_hull_meV_per_atom": 15, "magnetic_order": "none"}, "notes_on_the_results": {"notes": ["Relaxed in a learned potential, the crystal would itself distort in this face's cell. That may have lowered the surface energy by up to 0.04 J/m², so it isn't given as a value. The slab's free planes may have distorted too, so its other values are less sure.", "Another cut of this face, which the learned potential puts about as low or lower, wasn't calculated to the end or failed a check.", "The remaining notes are on the crystal's structure and ground state.", "The crystal lies 15 meV per atom above another structure of this formula, one built by analogy with a form of K₂TeBr₆, in space group P2_1/c."]}, "run_times": {"this_property": ["The learned potential PET-OMat, first guess at the structure, which DFT may not use (9 atoms): 13 s on 4 vCPUs (AMD EPYC).", "The learned potential PET-OMat, screening and relaxations of candidate slabs, 3 runs (at most 128 atoms): from 75 s (1 face) to 2.5 min (7 faces) on 16 vCPUs, summing to 5.5 min.", "r²SCAN+rVV10 single point, 8 runs (cell with vacuum): from 11 s (45 atoms, 2 k-points) to 61 s (45 atoms, 6 k-points) on 16 vCPUs, summing to 4.8 min.", "r²SCAN+rVV10 single point, 3 runs: from 8 s (9 atoms, 72 k-points) to 51 s (36 atoms, 2 k-points, cell with vacuum) on 4 vCPUs, summing to 87 s.", "r²SCAN+rVV10 relaxation in a fixed cell, 6 runs (cell with vacuum): from 20 s (45 atoms, 3 k-points, 5 steps) to 2.2 min (72 atoms, 3 k-points, 7 steps) on 16 vCPUs, summing to 6.1 min.", "r²SCAN+rVV10 single point with band energies, 3 runs (cell with vacuum): from 38 s (54 atoms, 9 k-points, bands at 15 k-points) to 2.4 min (72 atoms, 6 k-points, bands at 14 k-points) on 16 vCPUs, summing to 4.5 min.", "r²SCAN+rVV10 single point with band energies, 2 runs (9 atoms, bands at 1 k-point): 4 s (3×3×3 k-mesh) and 5 s (4×4×4 k-mesh) on 4 vCPUs (AMD EPYC).", "HSE06 single point (9 atoms, 4×4×4 k-mesh): 8 s on 16 vCPUs (AMD EPYC).", "HSE06 single point, 2 runs (2 k-points, cell with vacuum): 34 s (36 atoms) and 61 s (45 atoms) on 16 vCPUs (AMD EPYC).", "Together these used 6.2 vCPU-hours.", "These runs were for 3 cuts of its faces together."]}}